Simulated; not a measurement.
{"step": "CH3CCH* → CH3CC* + H*", "face": "Mo(110)", "about": "Part of a network of reactions for the thermal atomic layer deposition of Mo on itself. The slab was cut from the crystal at rev-vdW-DF2's lattice (a = 3.149 Å), and is 6.7 Å thick, with its lowest 50% of atoms held. In rev-vdW-DF2's tests of this slab with Cl, CO and an adatom, a finer k-mesh than the energies' moved an energy of adsorption by up to 0.03 eV (1.5%), a wider cell (where the site was the same) by 0.02 eV (0.8%), and more held layers by 0.02 eV (0.9%), where the percentages are of those energies' mean size. ", "method": "Plane-wave PAW DFT in our DFT code. rev-vdW-DF2 made the structures and vibrations, from starts that learned potentials proposed, and r²SCAN+rVV10, optB88-vdW and RPBE are single points on those structures. optB88-vdW is close kin to rev-vdW-DF2, so their agreement shows little, and RPBE has no dispersion, so it binds large fragments too weakly. A star marks what is adsorbed. Each fragment is alone in its cell on a clean face, where a film that grows is crowded and rough. Energies are electronic, with no zero-point energy unless they say so. The slab is Mo64, with its lowest 32 atoms held, in a cell of 1.12 nm² by 22.5 Å, with a dipole correction. Its k-mesh is 2×2 shifted for structures and 3×3 for energies, which are extrapolated from a Gaussian smearing of 0.2 eV. Each energy had a search for lower electronic states. rev-vdW-DF2's also tested for a magnet, and the other methods have spin only where it found one. Wavenumbers are with the slab held still, so by the reduced mass the stretch of a bond to one of its atoms is too low, by up to about half where that atom is much the lighter. Reactants and products are each at their lowest found, and apart, from runs that aren't among those timed here. Free molecules and solids were relaxed in rev-vdW-DF2 too, in cells and meshes of their own, and each method has one cutoff for them and the slab. Atoms count as bonded within 1.22 times the sum of their covalent radii plus 0.1 Å, and hollows of different stacking aren't told apart.", "search": "The learned potential PET-MAD began 18 scans and 40 guesses with the bonds half made, and refined the lowest, which it also tried at 24 other places. Another learned potential climbed from 32 copies of the lowest tops. DFT tried 2 of the lowest paths, and a lower one may exist. Moves between sites and conformers are taken to be faster than the step. One calculator jumped between all these structures, which is the likely cause of any warning on its trajectory's energy.", "known_errors": ["Against 15 barriers of small molecules on Ru, Rh, Ir and NiAl, derived from measurements (three are those of functionals that match molecular beams, one of them RPBE), the mean absolute error was 0.41 eV (46% of the mean size) in rev-vdW-DF2, 0.50 (55%) in r²SCAN+rVV10, 0.35 (39%) in optB88-vdW and 0.16 (18%) in RPBE. On average rev-vdW-DF2 put the 7 from the gas 0.56 eV (77%) too low, the 5 splittings on the surface 0.29 eV (31%) too low and the 3 recombinations 0.28 eV (22%) too high. In rev-vdW-DF2, 29 differences between them of over 0.2 eV (0.87 on average) were 58% off, and 86% had the right sign. So rev-vdW-DF2 missed our pass mark (0.2 eV and 25%, with differences under 50% off and 85% right in sign). RPBE met it. Trends between faces are barely tested. No measured case had a halogen, a precursor or a large ligand, or was on Mo or a silicide.", "A random 162 steps were searched again on PET-MAD alone, about three times as hard and from another seed. In rev-vdW-DF2 its top was over 0.1 eV lower (about 14% of a typical barrier) in 24, and that much higher in 11. Only 10 of the lower ones were converged saddles that lead to the products, and those were at most 0.5 eV lower.", "As a test of the program alone, VASP made r²SCAN+rVV10 single points on the same structures for 1099 steps of smaller fragments without spin. Its barriers differed from our DFT code's by a mean 0.004 eV (0.6% of their mean size), and by at most 0.03."], "outcome": "The top is a saddle that was converged on DFT's forces, with a negative curvature along its mode. DFT relaxations from its two sides gave the structures before and after it. Those could stop at 0.05 eV/Å, so either may be a shelf and no true minimum.", "top_above_the_reactants_eV": {"rev-vdW-DF2": 1.07, "r²SCAN+rVV10": 1.1, "optB88-vdW": 1.12, "RPBE": 1.09, "range": "0.05 eV, 5% of their mean size (0.05 eV without RPBE)"}, "top_above_the_free_molecule_eV": {"rev-vdW-DF2": -2.96, "r²SCAN+rVV10": -3.25, "optB88-vdW": -2.76, "RPBE": -2.01, "range": "1.24 eV, 45% of their mean size (0.49 eV without RPBE)", "signs": "agree"}, "reaction_energy_eV": {"rev-vdW-DF2": -0.04, "r²SCAN+rVV10": -0.09, "optB88-vdW": -0.03, "RPBE": -0.03, "range": "0.06 eV, of values near zero (0.06 eV without RPBE)", "signs": "too near zero to tell"}, "rates": {"about": "By transition-state theory, at kT/h over the highest in free energy of the top and the two sides, with no tunnelling, diffusion or count of equivalent paths. Where two fragments meet, a constant is per site, and is to be multiplied by both coverages. The adsorbate's atoms vibrate harmonically on a rigid slab, with imaginary modes and those under 50 cm⁻¹ raised to that, which understates the entropy of what is loosely bound.", "°C": [200, 300, 400], "forward": {"rev-vdW-DF2_zero_point_change_to_the_top_eV": -0.16, "rev-vdW-DF2_prefactor_over_the_top_at_300_°C_per_s": "1.2e+13", "log10_rate_constant_per_s": {"rev-vdW-DF2": [3.3, 5.1, 6.3], "r²SCAN+rVV10": [2.9, 4.8, 6.1], "optB88-vdW": [2.7, 4.6, 5.9], "RPBE": [3.1, 4.9, 6.2], "range": [0.6, 0.5, 0.4], "range_without_RPBE": [0.6, 0.5, 0.4]}}, "backward": {"rev-vdW-DF2_zero_point_change_to_the_top_eV": -0.05, "rev-vdW-DF2_prefactor_over_the_top_at_300_°C_per_s": "1.2e+13", "log10_rate_constant_per_s": {"rev-vdW-DF2": [1.7, 3.8, 5.2], "r²SCAN+rVV10": [0.8, 3.0, 4.6], "optB88-vdW": [1.3, 3.4, 4.9], "RPBE": [1.7, 3.7, 5.2], "range": [0.9, 0.8, 0.6], "range_without_RPBE": [0.9, 0.8, 0.6]}}, "from_the_gas": {"about": "Of an ideal gas that is trapped at every collision, and then either leaves or takes this step, on 15 sites a nm².", "collisions_per_site_and_s_at_10_Pa": [13000.0, 12000.0, 11000.0], "log10_chance_per_collision": {"rev-vdW-DF2": [0.0, 0.0, 0.0], "r²SCAN+rVV10": [0.0, 0.0, 0.0], "optB88-vdW": [0.0, 0.0, 0.0], "RPBE": [0.0, 0.0, 0.0], "range": [0.0, 0.0, 0.0], "range_without_RPBE": [0.0, 0.0, 0.0]}}}, "in_rev-vdW-DF2": {"apart": {"CH3CCH*": "C to 3 Mo (×2)", "CH3CC*": "C to 3 Mo (×2)", "H*": "H to 3 Mo"}, "along_the_path": {"before": {"eV_against_the_top_on_the_structures_mesh": -1.1, "parting_C1–H2_Å": 1.11, "bonded": "C to 3 Mo (×2)"}, "top": {"eV_against_the_top_on_the_structures_mesh": 0.0, "parting_C1–H2_Å": 1.41, "bonded": "C to 3 Mo (×2); H to 2 Mo"}, "after": {"eV_against_the_top_on_the_structures_mesh": -1.1, "parting_C1–H2_Å": 2.83, "bonded": "C to 3 Mo (×2); H to 3 Mo"}}, "at_the_top": {"bonds_to_the_slab_Å": {"C1–Mo(s)": [2.06, 2.18, 2.22], "H2–Mo(s)": [1.98, 2.08], "C3–Mo(s)": [2.21, 2.34, 2.35]}, "own_bonds_Å": {"C1–C3": 1.41, "C3–C4": 1.51, "C4–H5": 1.1, "C4–H6": 1.1, "C4–H7": 1.1}, "bader_charge_e": -1.29, "bader_charges_e": {"C1": -0.78, "H2": -0.1, "C3": -0.5, "C4": 0.03, "H5": 0.02, "H6": 0.0, "H7": 0.03}, "work_function_eV": {"clean": 4.84, "with_it": 4.55}, "d_band_centre_of_the_bonded_atoms_when_clean_eV": -0.21, "largest_move_of_a_slab_atom_Å": 0.15, "wavenumbers_cm-1": "967i 116 137 168 293 354 362 429 564 831 908 964 1030 1193 1266 1340 1412 1413 2911 2977 2987", "structure_Å": "C1 0.00 0.00 1.35; H2 -0.07 -1.41 1.39; C3 -1.14 0.78 1.62; C4 -1.67 1.08 3.00; H5 -1.93 0.14 3.52; H6 -2.58 1.71 2.97; H7 -0.91 1.62 3.59; Mo(s) 1.36 -0.91 0.10; Mo(s) 0.34 1.71 0.05; Mo(s) -1.55 -0.88 0.03; Mo(s) -2.41 1.72 0.07"}}, "notes": ["No barrier was sought between the gas and its adsorbed state."], "run_times": ["a search for a fragment's poses with the learned potential PET-MAD (71 atoms): 104 s on 16 vCPUs (AMD EPYC).", "a search for a step's saddles with the learned potential PET-MAD (71 atoms): 216 s on 16 vCPUs (AMD EPYC).", "rev-vdW-DF2 search for a saddle and its ends in our DFT code, with the learned potential PET-MAD choosing the steps (71 atoms): 518 s on 16 vCPUs (AMD EPYC).", "rev-vdW-DF2 relaxation of a slab in our DFT code (64 atoms): 29 s on 16 vCPUs (AMD EPYC).", "rev-vdW-DF2 single point on a slab in our DFT code, with a search for lower electronic states, 3 runs (64 to 71 atoms): 19 to 254 s each on 16 vCPUs (AMD EPYC).", "r²SCAN+rVV10 single point on a slab in our DFT code, with a search for lower electronic states, 2 runs (64 to 71 atoms): 123 to 164 s each on 16 vCPUs (AMD EPYC).", "optB88-vdW single point on a slab in our DFT code, with a search for lower electronic states, 2 runs (64 to 71 atoms): 37 to 60 s each on 16 vCPUs (AMD EPYC).", "RPBE single point on a slab in our DFT code, with a search for lower electronic states, 2 runs (64 to 71 atoms): 32 s each on 16 vCPUs (AMD EPYC).", "searches for saddles and their ends with a learned potential, and not DFT (71 atoms): 21 s on one shared H100.", "rev-vdW-DF2 force constants of an adsorbate by finite differences in our DFT code, 2 runs (71 atoms): 273 to 327 s each on 16 vCPUs (AMD EPYC)."]}